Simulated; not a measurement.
{"material": "P6₃/mmc V₂GaC(0001) on P6₃/mmc Ti₃Al(0001)", "family": "joints between two conductors", "design": {"substrate": "Ti3Al", "film": "V2GaC", "fit": 1}, "method": "One abrupt interface between two stoichiometric slabs in vacuum, at 0 K, with the film strained to the substrate. Indices are on the axes of each space group's standard setting. Each crystal was relaxed beforehand in r²SCAN+rVV10 in VASP. The learned potential PET-MAD ranked its faces and endings, and with D3 chose the arrangement, and but for magnetic metals and some other magnets set the film's thinning and inner displacements and each slab's far face, which DFT holds as they are. r²SCAN+rVV10 in our DFT code (PAW, 480 eV, dipole correction) relaxed up to 6 Å on each side of the interface, and the same atoms of each slab alone, for up to three pairs of endings. The values are those of the pair with the highest work of separation less the cost of its two cuts, which is the potential's less what the bare slabs gain in DFT.", "check_against_measurements": {"summary": "The works were compared with published values for 30 pairs. The 6 pairs of solid elements, whose values rest on estimated surface energies, were 0.27 J/m² off (root mean square), but the 24 of a metal on a carbide, nitride or boride, mostly measured as liquid drops and then raised by 28% (the median by which the solid metals' calculated surface energies exceed their liquids' measured surface tensions), were 1.3 J/m² too high on average, and their differences hardly beat predicting none (1.15 against 1.26 J/m²). The work functions of 41 faces, nearly all of elements, were 0.31 eV off, and 0.11 eV too low on average. Works between other compounds, and the distance, are unchecked. About a fifth of the library was added after this comparison: most of its magnets, ordered alloys and semimetals, every crystal of over 24 atoms, and those with Pr, Nd or a noble gas.", "properties": {"work of separation": {"bar": "missed, with an error in a change of 1.18 J/m², against a bar of 0.45 and 1.44 for predicting no change", "least_change_taken_as_resolved": "1.45 J/m²"}, "contact potential": {"bar": "missed, with an error in a change of 0.41 eV, against a bar of 0.30 and 0.82 for predicting no change", "least_change_taken_as_resolved": "0.45 eV"}}}, "warnings": ["Nothing tests how far the two crystals would react in time, or whether this interface could be grown. Other faces, endings or oxygen contents can give very different values."], "substrate": {"formula": "Ti3Al", "space_group": "P6_3/mmc", "lattice_lengths_A": [5.74, 5.74, 4.624], "face": "(0001)", "cells_in_the_ending": 1, "outer_planes_before_relaxing": "Ti₃Al, Ti₃Al at 2.3 Å", "on_the_relaxed_bare_face": "each element's outermost atom lies at a depth of 0.0 Å for Al and 0.1 Å for Ti", "bare_work_function_eV": 4.36}, "film": {"formula": "V2GaC", "space_group": "P6_3/mmc", "lattice_lengths_A": [2.912, 2.912, 12.758], "face": "(0001)", "cells_in_the_ending": 1, "outer_planes_before_relaxing": "V, C at 1.1 Å, V at 2.2 Å", "on_the_relaxed_bare_face": "each element's outermost atom lies at a depth of 0.0 Å for V, 1.0 Å for C and 4.3 Å for Ga", "note": "The lattice lengths are the unstrained crystal's, and the bare levels the strained film's.", "bare_work_function_eV": 4.91}, "fit": "4 cells of V₂GaC(0001) on 1 of Ti₃Al(0001), with [1-210] along [11-20], in 28.5 Å² and 52 atoms; the film is strained by −1.4% and −1.4% in the plane and +1.1% along its normal", "values": {"work_of_separation_J_per_m2": 5.23, "shortest_distance_across_A": 2.74, "contact_potential_eV": 0.55}, "standard_errors": {}, "definitions": {"work_of_separation_J_per_m2": "The energy to part the interface into two relaxed slabs, with the film still strained.", "shortest_distance_across_A": "The shortest distance between an atom of the substrate and one of the film.", "contact_potential_eV": "The film's work function less the substrate's, on the bare faces that join."}, "search": ["the learned potential PET-MAD, with D3's dispersion, relaxed 32 placings of 2 pairs of endings, and has a work of separation of 5.85 J/m² for this one", "Ti₃Al ends, before relaxing and in one cell of its face, in Ti₃Al, Ti₃Al at 2.3 Å", "V₂GaC ends, before relaxing and in one cell of its face, in V, C at 1.1 Å, V at 2.2 Å"], "other_endings": ["in the same DFT with V₂GaC ending in Ga, V at 2.1 Å, which ranks 0.63 J/m² behind: contact potential −0.04 eV and work of separation 4.61 J/m², with a bare work function of 4.32 eV for V₂GaC and Ga–Al nearest across (its joined cell's furthest atom, of Ti, moved 0.07 Å)"], "bonding": "shortest distance across 2.74 Å (V–Al, the film's atom first); contacts within 1.17 times their covalent radii and 0.7 Å of both atoms' shortest: V–Al 10.5 per nm² at 2.74–2.77 Å, V–Ti 31.5 per nm² at 2.75–2.82 Å", "structure": {"cell_A": [[5.74, 0.0, 0.0], [-2.87, 4.971, 0.0], [0.0, 0.0, 35.84]], "symbols": "Ti Ti Ti Al Ti Ti Ti Al Ti Ti Ti Al Ti Ti Ti Al Ti Ti Ti Al Ga V C V Ga V C V Ga V C V Ga V C V Ga V C V Ga V C V Ga V C V Ga V C V", "substrate_atoms": 20, "positions_from_the_learned_potential_A": [[1.52, 0.87, 6.86], [2.87, 3.21, 6.86], [4.21, 0.88, 6.86], [-0.0, 3.31, 6.76], [1.42, 4.13, 9.08], [0.0, 1.68, 9.08], [-1.41, 4.13, 9.09], [2.87, 1.66, 9.14], [1.46, 0.85, 11.43], [2.87, 3.28, 11.43], [4.28, 0.85, 11.43], [-0.0, 3.31, 11.43], [1.4, 4.12, 13.73], [0.01, 1.7, 13.73], [-1.4, 4.12, 13.73], [2.88, 1.66, 13.7], [1.46, 0.84, 16.02], [2.88, 3.27, 16.02], [4.29, 0.84, 16.02], [0.01, 3.31, 16.06], [1.46, 0.83, 29.08], [-1.41, 4.14, 26.98], [-2.84, 4.97, 25.86], [1.46, 0.82, 24.74], [-1.41, 4.14, 22.63], [1.46, 0.83, 20.52], [0.03, 0.0, 19.38], [-1.4, 4.14, 18.26], [2.89, 3.31, 29.08], [2.9, 1.65, 26.98], [1.46, 2.48, 25.86], [2.9, 3.31, 24.74], [2.9, 1.66, 22.63], [2.9, 3.32, 20.52], [1.46, 2.49, 19.4], [2.9, 1.66, 18.28], [4.33, 0.83, 29.08], [1.46, 4.14, 26.98], [0.03, 4.97, 25.86], [4.33, 0.82, 24.74], [1.46, 4.14, 22.63], [4.34, 0.83, 20.52], [0.03, 4.97, 19.4], [1.45, 4.14, 18.26], [0.02, 3.31, 29.08], [0.03, 1.65, 26.98], [-1.41, 2.48, 25.86], [0.03, 3.31, 24.74], [0.02, 1.65, 22.63], [0.03, 3.31, 20.53], [-1.4, 2.49, 19.4], [0.03, 1.67, 18.26]], "relaxed_positions_A": [[1.52, 0.87, 6.86], [2.87, 3.21, 6.86], [4.21, 0.88, 6.86], [-0.0, 3.31, 6.76], [1.42, 4.13, 9.08], [0.0, 1.68, 9.08], [-1.41, 4.13, 9.09], [2.87, 1.66, 9.14], [1.46, 0.85, 11.43], [2.87, 3.28, 11.43], [4.28, 0.85, 11.43], [0.0, 3.31, 11.43], [1.4, 4.12, 13.71], [0.0, 1.7, 13.71], [-1.4, 4.12, 13.71], [2.87, 1.66, 13.71], [1.45, 0.85, 16.03], [2.86, 3.28, 16.04], [4.26, 0.85, 16.04], [-0.0, 3.32, 16.07], [1.47, 0.83, 29.09], [-1.4, 4.14, 26.98], [-2.84, 4.97, 25.87], [1.47, 0.83, 24.74], [-1.4, 4.14, 22.65], [1.46, 0.82, 20.54], [0.04, -0.0, 19.39], [-1.39, 4.13, 18.28], [2.9, 3.31, 29.09], [2.9, 1.65, 26.98], [1.47, 2.48, 25.87], [2.9, 3.31, 24.74], [2.9, 1.65, 22.64], [2.91, 3.32, 20.54], [1.47, 2.48, 19.42], [2.9, 1.65, 18.3], [4.34, 0.83, 29.09], [1.47, 4.14, 26.98], [0.03, 4.97, 25.87], [4.34, 0.83, 24.74], [1.47, 4.14, 22.65], [4.35, 0.82, 20.54], [0.04, 4.97, 19.43], [1.45, 4.13, 18.28], [0.03, 3.31, 29.09], [0.03, 1.65, 26.98], [-1.4, 2.48, 25.87], [0.03, 3.31, 24.74], [0.03, 1.65, 22.65], [0.04, 3.31, 20.56], [-1.4, 2.48, 19.42], [0.03, 1.67, 18.28]], "largest_force_eV_per_A": 0.02}, "run_times": ["structure search with the learned potential PET-MAD and D3 (52 atoms): 83 s on 16 vCPUs (Intel Xeon).", "r²SCAN+rVV10 relaxation of a slab in our DFT code, 5 runs (20 to 52 atoms): 25 to 251 s each on 16 vCPUs (AMD EPYC, Intel Xeon).", "r²SCAN+rVV10 single point of a slab in our DFT code, 5 runs (20 to 52 atoms): 38 to 255 s each on 16 vCPUs (AMD EPYC, Intel Xeon)."]}